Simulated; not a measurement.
{"formula": "IrSbSe", "space_group": "Pca2_1", "property": "Bader charges", "method": {"name": "r²SCAN, with Bader's analysis of the density", "program": "our DFT code", "known_error": "In our tests on over 100 crystals, our DFT code's and VASP's mean charges of an element differed by 0.01 e in the median, and by about 0.3 e at most, in perchlorates, where our DFT code's match a calculation with all the electrons."}, "notes": ["A Bader charge is not an oxidation state: in a salt it's usually smaller, and in an alloy it also counts how the atoms share the space.", "Our own script averages the atoms' charges, and gives any maximum of the density on a bond between two like atoms of a non-metal or metalloid to those atoms.", "The values leave out spin–orbit coupling."], "caution": "The crystal's structure or ground state is in some doubt; see the notes after the results.", "structure": {"cell": {"a": 6.232, "b": 6.229, "c": 6.227}, "sites": [["Ir", "4a", 0.0024, 0.2448, 0], ["Sb", "4a", 0.1227, 0.6282, 0.1224], ["Se", "4a", 0.1212, 0.1269, 0.3791]], "relaxed_in": "r²SCAN", "starting_structure": "a calculated one from the Alexandria database"}, "values": {"mean_charges_e": {"Ir": -0.37, "Sb": 0.75, "Se": -0.37}, "mean_basin_volumes_Å3": {"Ir": 20.0, "Sb": 19.9, "Se": 20.6}}, "ground_state": {"method": "r²SCAN", "program": "our DFT code", "energy_above_hull_meV_per_atom": 0, "magnetic_order": "none"}, "notes_on_the_results": {"notes": ["The remaining notes are on the crystal's structure and ground state.", "Without spin–orbit coupling, a narrow gap in r²SCAN of a compound of Sb, Te, Hg or Tl can be too wide as well as too narrow."]}, "run_times": {"this_property": ["Our DFT code, r²SCAN single point with Bader charges (12 atoms, 150 k-points): 36 s on 4 vCPUs (AMD EPYC)."]}}